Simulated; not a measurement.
{"formula": "FeSe", "space_group": "P4/nmm", "property": "sound speeds, the Debye temperature, and rough estimates of the thermal conductivity", "method": {"name": "Christoffel's equation for sound, starting from the crystal as relaxed in AM05", "program": "VASP 6.6.1", "in_general": "The elastic constants, from strained cells in the ground state's own method, give the speeds and the Debye temperature. Cahill's model gives the conductivity of a glass, and Slack's formula a rough one for the crystal, with no scattering calculated and the anharmonicity guessed from Poisson's ratio. In our test on 51 measured crystals, with r²SCAN's elastic constants, Slack's was typically off by a factor of 2.6, either way. The ground state's own program gives the stresses. Our own scripts fit the elastic constants to them, and apply the published formulas.", "caveats": ["The ground state's runs didn't search the filling of the open d or f shell, so a state of lower energy, perhaps with a gap, may have been missed."]}, "caution": "Some of these results are doubtful; see the notes after them.", "structure": {"origin_choice": 2, "cell": {"a": 3.61, "c": 9.609}, "sites": [["Fe", "2a", 0.75, 0.25, 0], ["Se", "2c", 0.25, 0.25, 0.1462]], "relaxed_in": "AM05", "starting_structure": "a measured one from the Crystallography Open Database"}, "values": {"longitudinal_sound_speed_of_a_polycrystal_in_km/s": null, "shear_sound_speed_of_a_polycrystal_in_km/s": null, "Debye_mean_of_the_sound_speeds_in_km/s": null, "highest_sound_speed_in_any_direction_in_km/s": null, "lowest_sound_speed_in_any_direction_in_km/s": null, "acoustic_impedance_of_a_polycrystal_in_MRayl": null, "Debye_temperature_from_the_elastic_constants_in_K": null, "least_lattice_thermal_conductivity_at_300_K_by_Cahill's_model_in_W/(m_K)": null, "lattice_thermal_conductivity_at_300_K_by_Slack's_formula_in_W/(m_K)": null}, "notes_on_the_results": {"notes": ["Sound, from the elastic constants by VASP's AM05: not settled, since a strained cell's calculation failed."], "on_the_method": {"caveats": ["Its layers, chains or molecules are all but unbound in this functional, so its volume probably depends on where the relaxation stopped."]}}, "run_times": {"this_calculation": ["The learned potential PET-OMat, finite-difference Hessian to precondition DFT's relaxation, 2 runs (8 atoms): 18 to 19 s each on 4 vCPUs (AMD EPYC).", "VASP, AM05 relaxation in a fixed cell for the elastic constants (8 atoms, 1,274 k-points, spin-polarised, 4 steps): 6.4 h on 16 vCPUs (Intel Xeon).", "VASP, AM05 relaxation in a fixed cell for the elastic constants, unfinished (8 atoms, 1,274 k-points, spin-polarised): 7.1 h on 16 vCPUs (AMD EPYC).", "Together these used 216 vCPU-hours."]}}